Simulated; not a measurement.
{"formula": "CsBe2MoF8", "space_group": "R-3", "property": "band gap", "method": {"name": "HSE06, without phonons or spin–orbit coupling", "program": "dft", "known_error": "In our one test on a magnet of a 4d or 5d metal HSE06's gap was about 2 eV wider than the measured one, and in 44 magnetic insulators of 3d metals it missed by 0.7 eV on average."}, "notes": ["The least direct gap is taken within one spin.", "HSE06's band edges were sought on its k-mesh, at points where the ground state's bands lie at or near their edges, and where its own levels pointed to a narrower gap. So a place that symmetry doesn't fix is usually taken from those bands, and is only rough.", "Excitations within a partly filled d shell can absorb light far below this gap.", "An atomic sphere holds only a third to three quarters of a 4d or 5d ion's spin.", "Coordinates of k are in the reciprocal axes of the conventional cell.", "The remaining notes are on the crystal's structure and ground state.", "The gap in r²SCAN+U may be too narrow, but a U on Mo or W can also open a gap in a crystal that is really a metal.", "r²SCAN+U can choose the wrong magnetic order, or give one to a crystal that really has none."], "caution": "The crystal's structure or ground state is in some doubt; see the notes after the results.", "values": {"band_gap_eV": 4.68, "gap_type": "between opposite spins", "valence_top_at": "zone-boundary point k = (0, 0, 1.5)", "conduction_bottom_at": "zone-boundary point k = (0, 0.5, 1)", "least_direct_gap_eV": 5.36, "least_direct_gap_at": "near k = (0.36, −0.18, 1.27)", "sizes_of_the_largest_moments_within_atomic_spheres_μB": {"Mo": 1.78}}, "structure": {"cell": {"a": 4.957, "c": 26.008}, "sites": [["Cs", "3a", 0, 0, 0], ["Be", "6c", 0, 0, 0.2361], ["Mo", "3b", 0, 0, 0.5], ["F", "6c", 0, 0, 0.2931], ["F", "18f", 0.0255, 0.3851, 0.8805]], "relaxed_in": "r²SCAN+U (U = 2.7 eV on Mo)", "starting_structure": "a calculated one from the Alexandria database"}, "ground_state": {"method": "r²SCAN+U", "program": "dft", "energy_above_hull_meV_per_atom": 3, "band_gap_eV": 5.19, "magnetic_order": "ferromagnetic", "kind_of_order_is_decided_in_this_method": false}, "notes_on_the_results": {"notes": ["The valence top is in the majority spin, and the conduction bottom in the other.", "The remaining notes are on the crystal's structure and ground state.", "The magnetic order is undecided, since the lowest states are too close to rank with confidence."]}, "run_times": {"this_property": ["HSE06 single point with band energies (12 atoms, 32 k-points, bands at 2 k-points, spin-polarised): 40 s on 16 vCPUs (Intel Xeon).", "PBEsol+U single point (12 atoms, 16 k-points, spin-polarised): 5 s on 4 vCPUs (Intel Xeon).", "HSE06 single point (12 atoms, 32 k-points, spin-polarised): 12 s on 16 vCPUs (AMD EPYC).", "Together these used 14 vCPU-minutes."]}}